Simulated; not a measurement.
{"molecule": "V(O)Me", "what": "How methyloxovanadium ionises, takes up an electron and breaks into ions, in the gas", "formula": "CH3OV", "ligands": {"Me": "methyl"}, "about": "Each species is calculated as one molecule in vacuum, in its lowest form found. Molecules are chosen to fill series, and some have never been made.", "series": ["The ions of M(O)Me, in the gas", "The ions of V(O)X, in the gas", "The ions of V(O)Meₙ, in the gas", "Ions by the loss of O from M(O)Me, in the gas", "Ions by the loss of O from V(O)X, in the gas", "Ions by the loss of O from V(O)Meₙ, in the gas", "Ions by the loss of Me from M(O)Me, in the gas", "Ions by the loss of X from V(O)X, in the gas", "Ions by the loss of Me from V(O)Meₙ, in the gas"], "method": {"program": "PySCF 2.15.1, with density fitting. Our own code converges most of its orbitals, by direct minimisation, moves the atoms, and does some of its sums in a faster order.", "structures": "Relaxed in ωB97X-D3(BJ) and def2-TZVP (def2-SVP on C and H past 12 atoms), with core potentials beyond Kr, and with diffuse s and p functions for an anion. Differences of its forces gave the harmonic vibrations. Hirshfeld's charges and spins rest on spherical, spin-restricted Hartree–Fock atoms in their ground configurations, with fractional fillings.", "search": "A neutral's shapes, conformers and spins were searched with the learned potential OrbMol-v2, and then with DFT. Each ion was relaxed in its likely spins, first in def2-SVP, from the neutral's structure, from forms that the potential proposed and, with up to 8 atoms, from stretched and bent ones. It's the lowest form that any start reached, even if its bonds changed. Other isomers weren't searched for, and may lie lower.", "energies": "Differences of single points on those structures, with all electrons and scalar relativity (X2C), in x2c-TZVPPall with diffuse s, p and d functions (on H, x2c-TZVPall with a diffuse s). Each electronic state is the lowest found in ωB97X-D3(BJ), and the other methods start from it. Open shells are unrestricted, and so is a singlet where that was found to lower it. The main method is ωB97M-V, whose VV10 term is added after convergence, and B2GP-PLYP is a double hybrid. Each species has the spin that is lowest in ωB97M-V, unless all three other functionals put another lower. PBE0, and r²SCAN more so, tend to spread a hole or an extra electron too widely, which makes such ions too stable. An anion counts only if it holds its electron, in ωB97M-V and at its own structure, since the energy of one that doesn't depends on the basis.", "CCSD(T)": "On BHandHLYP's determinant of the same state, in x2c-QZVPPall with diffuse s to f functions (on H, x2c-TZVPPall with diffuse s and p). The empty orbitals are cut to the natural ones with fillings over about 10⁻⁴, and MP2 adds the rest. The valence is correlated, with the outer core of groups 1 to 12 and the filled d shell of groups 13 and 14. It isn't extrapolated to a complete basis.", "shared_terms": "Every method's value includes the same spin–orbit shift, from two-component X2C with Boettger's screening, in a split-valence basis, with 30% exact and 70% non-collinear Slater exchange, whose spin part is scaled where a transition metal's spin would otherwise change. In tests that scaling itself lowered a state by up to 0.14 eV (2% of an ionisation energy), and which states had it isn't recorded. The shift can also miss much of a degenerate level's lowering, which matters most in small radicals of heavy metals. Adiabatic values and thresholds are for 0 K, with the same unscaled zero-point energies. Vertical ones have none. An affinity is positive where the anion lies below the neutral.", "neutrals_whose_search_was_refined_in_PBE0-D3(BJ)_in_dft": ["CH3"]}, "checks_against_measurements": ["On 24 measured vertical ionisation energies of transition metals' compounds (d⁰ and d¹⁰ halides and oxides, metallocenes and two carbonyls), ωB97M-V is off by a mean of 0.22 eV (2.3%), which passes the limit of 5% that was set beforehand, as do its trends. It had no case like this one, so this counts as unchecked.", "On 23 measured adiabatic ionisation energies of transition metals' compounds (small oxides, carbonyls, Cp compounds and three monofluorides), ωB97M-V is off by a mean of 0.22 eV (2.9%), which passes the limit of 5% that was set beforehand, as do its trends. It had no case like this one, so this counts as unchecked.", "On 36 measured adiabatic electron affinities of transition metals' compounds (mostly oxides and carbonyls, with only two halides), ωB97M-V is off by a mean of 0.20 eV (9.8%), which passes the limit of 12% that was set beforehand, as do its trends. It had no case like this one, so this counts as unchecked.", "On 14 measured vertical detachment energies (two thirds of them of metal halides' closed-shell anions), ωB97M-V is off by a mean of 0.13 eV (2.7%), but that is too few to judge. It gave no value for 1 more. Its mean signed error is -2.0%, and its largest is 0.22 eV. Its differences between related molecules are 17% off, and 5 of the 5 that are clearly not zero have the right sign. The other methods' mean errors are PBE0-D3(BJ) 11.1% on 14, r²SCAN-D4 15.0% on 14, B2GP-PLYP-D3(BJ) 5.4% on 14, CCSD(T) 1.2% on 14.", "On 16 measured thresholds of dissociative ionisation (of halomethanes, three hydrides and three carbonyls), ωB97M-V is off by a mean of 0.25 eV (2.1%), which passes the limit of 3% that was set beforehand, as do its trends. It had no case like this one, so this counts as unchecked.", "Vertical affinities and the other thresholds have no check of their own."], "check_of_the_search": "120 of these molecules, of up to 25 atoms, were drawn at random and calculated again from other starts, with twice the search. Of 63 main-group ones, 59 kept their ionisation energies and adiabatic affinity within 0.05 eV (about 0.5% of an ionisation energy), and in 1 a value changed by over 0.2 eV or only one search found the ion. Of 57 with a transition metal, 54 kept their ionisation energies and adiabatic affinity within 0.05 eV (about 0.5% of an ionisation energy), and in none a value changed by over 0.2 eV or only one search found the ion.", "check_in_a_second_code": "Psi4 1.11 repeated ωB97M-V's single points for 56 small molecules drawn at random, from its own first guess and with no search for the electronic state. Of 99 adiabatic ionisation energies and affinities, 88 agree within 0.02 eV (about 0.2% of an ionisation energy, or 1% of an affinity), and 9 differ by over 0.1 eV. In 8 of those Psi4's total energies are the higher, as they would be if it stopped in a higher state. The median difference is 0.3 meV. ", "doubts": ["Some of these results are doubtful; see the notes after them."], "ionisation": {"vertical_ionisation_energy": {"eV": {"ωB97M-V": 8.16, "PBE0-D3(BJ)": 8.16, "r²SCAN-D4": 7.99, "B2GP-PLYP-D3(BJ)": 8.32, "CCSD(T)": 7.96}, "agreement": "They agree on its sign, and span 0.36 eV (4% of ωB97M-V's).", "of_which_eV": {"spin–orbit": 0.0}}, "adiabatic_ionisation_energy": {"eV": {"ωB97M-V": 7.8, "PBE0-D3(BJ)": 7.79, "r²SCAN-D4": 7.65, "B2GP-PLYP-D3(BJ)": 7.49, "CCSD(T)": 7.63}, "agreement": "They agree on its sign, and span 0.31 eV (4% of ωB97M-V's).", "of_which_eV": {"zero-point": 0.02, "spin–orbit": 0.0}}, "the_ion's_relaxation_from_the_neutral's_structure_in_ωB97M-V_eV": -0.38, "the_orbital_that_is_emptied_in_ωB97M-V": {"percent_on": {"V 3d": 71, "V 4s": 16, "C 2p": 9}, "rms_radius_Å": 1.3, "without_that_electron_it_is_a": "doublet"}}, "attachment": {"vertical_electron_affinity": {"eV": {"ωB97M-V": 1.05, "PBE0-D3(BJ)": 1.15, "r²SCAN-D4": 1.12, "B2GP-PLYP-D3(BJ)": 1.01, "CCSD(T)": 1.1}, "agreement": "They agree on its sign, and span 0.14 eV (13% of ωB97M-V's).", "of_which_eV": {"spin–orbit": 0.0}}, "adiabatic_electron_affinity": {"eV": {"ωB97M-V": 1.17, "PBE0-D3(BJ)": 1.25, "r²SCAN-D4": 1.23, "B2GP-PLYP-D3(BJ)": 1.13, "CCSD(T)": 1.22}, "agreement": "They agree on its sign, and span 0.12 eV (10% of ωB97M-V's).", "of_which_eV": {"zero-point": 0.03, "spin–orbit": 0.0}}, "anion's_vertical_detachment_energy": {"eV": {"ωB97M-V": 1.26, "PBE0-D3(BJ)": 1.36, "r²SCAN-D4": 1.34, "B2GP-PLYP-D3(BJ)": 1.19, "CCSD(T)": 1.28}, "agreement": "They agree on its sign, and span 0.17 eV (13% of ωB97M-V's).", "of_which_eV": {"spin–orbit": 0.0}}, "the_ion's_relaxation_from_the_neutral's_structure_in_ωB97M-V_eV": -0.09, "the_extra_electron's_orbital_in_the_relaxed_anion_in_ωB97M-V": {"percent_on": {"V 4s": 44, "V 3d": 29, "O 2p": 6, "beyond the free atoms' filled and partly filled shells": 18}, "rms_radius_Å": 2.0, "without_that_electron_it_is_a": "triplet"}}, "breaking": {"a_threshold_is": "The least energy that an electron has to bring, for two parts at rest in their lowest forms. An ion can appear later than that, since no barrier or rate of breaking is calculated, and attachment happens only at the molecule's resonances, which aren't calculated either. A negative threshold means that the step gives out energy. To break a bond into neutrals or an ion pair, an electron usually has to excite the molecule first, which can take several eV more than the energy given. Only the breaks that are listed were calculated, and another, such as one within a ligand or the loss of H2 or HX, may need less.", "breaks": [{"parts": [{"species": "VMe", "name": "methylvanadium", "spins": {"VMe": "quintet", "VMe⁺": "quartet", "VMe⁻": "quartet"}, "in_ωB97M-V_eV": {"adiabatic ionisation energy": 6.67, "adiabatic electron affinity": 0.66}}, {"species": "O", "name": "oxygen atom", "spins": {"O": "triplet", "O⁺": "quartet", "O⁻": "doublet"}, "in_ωB97M-V_eV": {"adiabatic ionisation energy": 13.79, "adiabatic electron affinity": 1.47}}], "thresholds": [{"bond dissociation energy at 0 K": "V(O)Me → VMe + O", "eV": {"ωB97M-V": 6.24, "PBE0-D3(BJ)": 6.14, "r²SCAN-D4": 6.58, "B2GP-PLYP-D3(BJ)": 6.59, "CCSD(T)": 6.73}, "agreement": "They agree on its sign, and span 0.59 eV (9% of ωB97M-V's).", "of_which_eV": {"zero-point": -0.09, "spin–orbit": -0.01}}, {"dissociative ionisation": "e⁻ + V(O)Me → VMe⁺ + O + 2 e⁻", "eV": {"ωB97M-V": 12.91, "PBE0-D3(BJ)": 12.97, "r²SCAN-D4": 13.54, "B2GP-PLYP-D3(BJ)": 13.25, "CCSD(T)": 13.47}, "agreement": "They agree on its sign, and span 0.63 eV (5% of ωB97M-V's).", "of_which_eV": {"zero-point": -0.11, "spin–orbit": 0.0}, "dissociation_energy_of_V(O)Me⁺_into_these_in_ωB97M-V_eV": 5.11}, {"dissociative ionisation": "e⁻ + V(O)Me → VMe + O⁺ + 2 e⁻", "eV": {"ωB97M-V": 20.03, "PBE0-D3(BJ)": 19.97, "r²SCAN-D4": 20.27, "B2GP-PLYP-D3(BJ)": 20.24, "CCSD(T)": 20.23}, "agreement": "They agree on its sign, and span 0.30 eV (1% of ωB97M-V's).", "of_which_eV": {"zero-point": -0.09, "spin–orbit": 0.0}, "dissociation_energy_of_V(O)Me⁺_into_these_in_ωB97M-V_eV": 12.23}, {"dissociative attachment": "e⁻ + V(O)Me → VMe⁻ + O", "eV": {"ωB97M-V": 5.58, "PBE0-D3(BJ)": 5.66, "r²SCAN-D4": 6.12, "B2GP-PLYP-D3(BJ)": 5.98, "CCSD(T)": 5.95}, "agreement": "They agree on its sign, and span 0.54 eV (10% of ωB97M-V's).", "of_which_eV": {"zero-point": -0.11, "spin–orbit": 0.0}, "dissociation_energy_of_V(O)Me⁻_into_these_in_ωB97M-V_eV": 6.76}, {"dissociative attachment": "e⁻ + V(O)Me → VMe + O⁻", "eV": {"ωB97M-V": 4.77, "PBE0-D3(BJ)": 4.78, "r²SCAN-D4": 5.09, "B2GP-PLYP-D3(BJ)": 5.22, "CCSD(T)": 5.34}, "agreement": "They agree on its sign, and span 0.57 eV (12% of ωB97M-V's).", "of_which_eV": {"zero-point": -0.09, "spin–orbit": -0.01}, "dissociation_energy_of_V(O)Me⁻_into_these_in_ωB97M-V_eV": 5.95}, {"ion pair": "e⁻ + V(O)Me → VMe⁺ + O⁻ + e⁻", "eV": {"ωB97M-V": 11.44, "PBE0-D3(BJ)": 11.61, "r²SCAN-D4": 12.05, "B2GP-PLYP-D3(BJ)": 11.88, "CCSD(T)": 12.07}, "agreement": "They agree on its sign, and span 0.63 eV (6% of ωB97M-V's).", "of_which_eV": {"zero-point": -0.11, "spin–orbit": 0.0}}]}, {"parts": [{"species": "VO", "name": "vanadium monoxide", "spins": {"VO": "quartet", "VO⁺": "triplet", "VO⁻": "triplet"}, "in_ωB97M-V_eV": {"adiabatic ionisation energy": 7.2, "adiabatic electron affinity": 1.14}}, {"species": "CH3", "name": "methyl radical", "spins": {"CH3": "doublet", "CH3⁺": "singlet", "CH3⁻": "singlet"}, "in_ωB97M-V_eV": {"adiabatic ionisation energy": 9.74, "adiabatic electron affinity": 0.05}}], "thresholds": [{"bond dissociation energy at 0 K": "V(O)Me → VO + CH3", "eV": {"ωB97M-V": 2.41, "PBE0-D3(BJ)": 2.19, "r²SCAN-D4": 2.19, "B2GP-PLYP-D3(BJ)": 2.24, "CCSD(T)": 2.37}, "agreement": "They agree on its sign, and span 0.22 eV (9% of ωB97M-V's).", "of_which_eV": {"zero-point": -0.12, "spin–orbit": 0.0}}, {"dissociative ionisation": "e⁻ + V(O)Me → VO⁺ + CH3 + 2 e⁻", "eV": {"ωB97M-V": 9.61, "PBE0-D3(BJ)": 9.64, "r²SCAN-D4": 9.79, "B2GP-PLYP-D3(BJ)": 9.47, "CCSD(T)": 9.65}, "agreement": "They agree on its sign, and span 0.32 eV (3% of ωB97M-V's).", "of_which_eV": {"zero-point": -0.11, "spin–orbit": 0.0}, "dissociation_energy_of_V(O)Me⁺_into_these_in_ωB97M-V_eV": 1.81}, {"dissociative ionisation": "e⁻ + V(O)Me → VO + CH3⁺ + 2 e⁻", "eV": {"ωB97M-V": 12.14, "PBE0-D3(BJ)": 12.18, "r²SCAN-D4": 12.34, "B2GP-PLYP-D3(BJ)": 12.02, "CCSD(T)": 12.18}, "agreement": "They agree on its sign, and span 0.32 eV (3% of ωB97M-V's).", "of_which_eV": {"zero-point": -0.08, "spin–orbit": 0.0}, "dissociation_energy_of_V(O)Me⁺_into_these_in_ωB97M-V_eV": 4.34}, {"dissociative attachment": "e⁻ + V(O)Me → VO⁻ + CH3", "eV": {"ωB97M-V": 1.27, "PBE0-D3(BJ)": 1.26, "r²SCAN-D4": 1.34, "B2GP-PLYP-D3(BJ)": 1.28, "CCSD(T)": 1.17}, "agreement": "They agree on its sign, and span 0.17 eV (13% of ωB97M-V's).", "of_which_eV": {"zero-point": -0.12, "spin–orbit": 0.0}, "dissociation_energy_of_V(O)Me⁻_into_these_in_ωB97M-V_eV": 2.44}, {"dissociative attachment": "e⁻ + V(O)Me → VO + CH3⁻", "eV": {"ωB97M-V": 2.35, "PBE0-D3(BJ)": 2.26, "r²SCAN-D4": 2.32, "B2GP-PLYP-D3(BJ)": 2.29, "CCSD(T)": 2.32}, "agreement": "They agree on its sign, and span 0.09 eV (4% of ωB97M-V's).", "of_which_eV": {"zero-point": -0.15, "spin–orbit": 0.0}, "dissociation_energy_of_V(O)Me⁻_into_these_in_ωB97M-V_eV": 3.53}, {"ion pair": "e⁻ + V(O)Me → VO⁺ + CH3⁻ + e⁻", "eV": {"ωB97M-V": 9.56, "PBE0-D3(BJ)": 9.71, "r²SCAN-D4": 9.92, "B2GP-PLYP-D3(BJ)": 9.51, "CCSD(T)": 9.6}, "agreement": "They agree on its sign, and span 0.41 eV (4% of ωB97M-V's).", "of_which_eV": {"zero-point": -0.14, "spin–orbit": 0.0}}]}], "notes": ["In ωB97M-V the lowest dissociative ionisation here is e⁻ + V(O)Me → VO⁺ + CH3 + 2 e⁻, at 9.61 eV. It's the lowest in the other methods too.", "In ωB97M-V the lowest dissociative attachment here is e⁻ + V(O)Me → VO⁻ + CH3, at 1.27 eV. It's the lowest in the other methods too."]}, "structures": [{"species": "V(O)Me", "spin": "triplet", "⟨S²⟩_in_ωB97M-V": 2.03, "spins_relaxed": ["singlet", "triplet"], "electronic_energies_of_other_low_spins_over_this_one_eV": {"singlet": {"ωB97M-V": 0.39, "PBE0-D3(BJ)": 0.36, "r²SCAN-D4": 0.29, "B2GP-PLYP-D3(BJ)": 0.35, "note": "This is a mixture of spins (⟨S²⟩ is 1.00 in ωB97M-V), so the pure singlet's gap may differ much. It's probably about twice as large."}}, "starts_relaxed": {"by the learned potential": 22, "by DFT": 10}, "in_ωB97X-D3(BJ)": {"parts": [{"part": "V", "count": 1, "Hirshfeld_charge_e": 0.61, "Hirshfeld_spin": 2.11}, {"part": "O", "count": 1, "distances_Å": {"V–O": 1.572}, "Hirshfeld_charge_e": -0.39, "Hirshfeld_spin": -0.12}, {"part": "Me", "count": 1, "distances_Å": {"V–C": 2.102}, "Hirshfeld_charge_e": -0.23, "Hirshfeld_spin": 0.01}], "angles_degrees": {"C–V–O": [123]}, "zero_point_energy_eV": 1.0, "harmonic_wavenumbers_cm⁻¹": "64 139 476 499 548 1098 1177 1444 1449 3024 3090 3125", "atoms_Å": "V 0.000 0.000 0.000; O -1.216 0.675 -0.732; C 0.152 -2.072 0.320; H 0.178 -2.331 1.386; H -0.718 -2.569 -0.119; H 1.048 -2.507 -0.140"}}, {"species": "V(O)Me⁺", "spin": "doublet", "⟨S²⟩_in_ωB97M-V": 0.78, "spins_relaxed": ["doublet", "quartet"], "starts_relaxed": {"by the learned potential": 32, "by DFT": 12}, "in_ωB97X-D3(BJ)": {"parts": [{"part": "V", "count": 1, "Hirshfeld_charge_e": 1.09, "Hirshfeld_spin": 1.14}, {"part": "O", "count": 1, "distances_Å": {"V–O": 1.519}, "Hirshfeld_charge_e": -0.17, "Hirshfeld_spin": -0.12}, {"part": "Me", "count": 1, "distances_Å": {"V–C": 1.971}, "Hirshfeld_charge_e": 0.08, "Hirshfeld_spin": -0.03}], "angles_degrees": {"C–V–O": [109]}, "zero_point_energy_eV": 1.018, "harmonic_wavenumbers_cm⁻¹": "51 245 392 553 674 1199 1236 1388 1422 2997 3075 3193", "atoms_Å": "V 0.000 0.000 0.000; O -1.262 0.266 -0.802; C 0.270 -1.948 0.131; H 0.266 -2.179 1.207; H -0.471 -2.553 -0.388; H 1.273 -2.134 -0.284"}}, {"species": "V(O)Me⁻", "spin": "quartet", "⟨S²⟩_in_ωB97M-V": 3.78, "spins_relaxed": ["doublet", "quartet"], "electronic_energies_of_other_low_spins_over_this_one_eV": {"doublet": {"ωB97M-V": 0.26, "PBE0-D3(BJ)": 0.35, "r²SCAN-D4": 0.31, "B2GP-PLYP-D3(BJ)": 0.28, "note": "This is a mixture of spins (⟨S²⟩ is 1.58 in ωB97M-V), so the pure doublet's gap may differ much."}}, "starts_relaxed": {"by the learned potential": 32, "by DFT": 12}, "in_ωB97X-D3(BJ)": {"parts": [{"part": "V", "count": 1, "Hirshfeld_charge_e": -0.07, "Hirshfeld_spin": 3.01}, {"part": "O", "count": 1, "distances_Å": {"V–O": 1.625}, "Hirshfeld_charge_e": -0.54, "Hirshfeld_spin": -0.09}, {"part": "Me", "count": 1, "distances_Å": {"V–C": 2.169}, "Hirshfeld_charge_e": -0.4, "Hirshfeld_spin": 0.07}], "angles_degrees": {"C–V–O": [129]}, "zero_point_energy_eV": 0.967, "harmonic_wavenumbers_cm⁻¹": "88 161 415 416 487 954 1116 1446 1448 2976 3032 3068", "atoms_Å": "V 0.000 0.000 0.000; O -1.200 0.763 -0.787; C 0.292 -2.123 0.332; H 0.364 -2.362 1.405; H -0.529 -2.724 -0.081; H 1.226 -2.483 -0.131"}}], "notes_on_the_results": {"doubts": ["ωB97M-V is 0.63 eV from CCSD(T) for e⁻ + V(O)Me → VMe⁺ + O⁻ + e⁻ (and over 0.35 eV for 4 more thresholds), so the main value is unsure.", "CCSD(T) is unsure, since its triples move it by 1.03 eV for e⁻ + V(O)Me → VMe⁺ + O + 2 e⁻ (and over 0.6 eV for 5 more thresholds).", "VMe⁺ keeps 1 imaginary mode, of up to 370i cm⁻¹, which pushing the atoms that way didn't remove.", "In the reference determinant of CCSD(T), VO⁻ is a mixture of spins (⟨S²⟩ is 2.18, against 2.00 for a pure triplet), which makes CCSD(T) and B2GP-PLYP-D3(BJ) less sure.", "In the reference determinant of CCSD(T), V(O)Me⁺ at the neutral's structure is a mixture of spins (⟨S²⟩ is 0.90, against 0.75 for a pure doublet), which makes CCSD(T) and B2GP-PLYP-D3(BJ) less sure."]}, "run_times": ["search over shapes, conformers and spins, with the learned potential OrbMol-v2, 3 runs (2 to 6 atoms): 11 to 15 s each on 4 vCPUs (AMD EPYC).", "ωB97X-D3(BJ) relaxations of a neutral species, with its vibrations, and its single points in four functionals and with spin–orbit coupling, and its ions at that structure, its Hartree–Fock orbitals and its dipole in small fields, in PySCF, 5 runs (1 to 6 atoms): 35 to 796 s each on 4 vCPUs (AMD EPYC).", "CCSD(T) in a quadruple-zeta basis, in PySCF, 3 runs (6 atoms): 223 to 459 s each on 8 vCPUs (AMD EPYC, Intel Xeon).", "search over the ions' shapes, conformers and spins, with the learned potential OrbMol-v2, 3 runs (4 to 6 atoms): 24 to 36 s each on 4 vCPUs (AMD EPYC).", "ωB97X-D3(BJ) relaxations of a cation, with its vibrations, and its single points in four functionals and with spin–orbit coupling, in PySCF, 5 runs (1 to 6 atoms): 7 to 356 s each on 4 vCPUs (AMD EPYC).", "ωB97X-D3(BJ) relaxations of an anion, with its vibrations, and its single points in four functionals and with spin–orbit coupling, in PySCF, 5 runs (1 to 6 atoms): 10 to 464 s each on 4 vCPUs (AMD EPYC).", "CCSD(T) in a quadruple-zeta basis, in PySCF, 12 runs (1 to 5 atoms): 5 to 308 s each on 4 vCPUs (AMD EPYC, Intel Xeon)."]}